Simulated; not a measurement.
{"defect": "interstitial O", "place": "1.2 Å into the amorphous InGaZnO₄ from interface 1, amorphous InGaZnO₄ under amorphous SiO₂", "stack": "amorphous SiO₂ on amorphous InGaZnO₄", "series": ["interstitial O in a stack of amorphous SiO₂ on amorphous InGaZnO₄, by its depth at interface 1, amorphous InGaZnO₄ under amorphous SiO₂"], "model": "The clean cell has 245 atoms and is 11.0 × 11.0 Å in the plane. It repeats 14 Å of amorphous InGaZnO₄ and 12 Å of amorphous SiO₂, with no vacuum. The periodic stack has 14 Å of amorphous InGaZnO₄ and 12 Å of amorphous SiO₂, with two abrupt interfaces and no hydrogen. Both glasses were melted and quenched together, with walls to keep their cations from mixing, on the learned potential NEP89, and then annealed on the learned potential PET-MAD, while a restraint kept the layers from polarising along the normal. This one was chosen from 8 that r²SCAN relaxed, by their energies, gaps, built-in fields and odd coordinations. r²SCAN aged it by keeping whichever of 644 local disturbances lowered it, and relaxed its atoms and its period at a fixed area. The disorder of so small a cell leaves a built-in field of about 0.6 V/nm in the amorphous SiO₂, in r²SCAN. It is one model of many possible local structures.", "method": "Plane-wave PAW DFT in our DFT code, with waves that fade out about a cutoff of 510 eV and end at 561, the one k-point (¼, ¼, ¼) and 0.01 eV of Gaussian smearing. The meta-GGA r²SCAN and the screened hybrid HSE06 each relaxed all the atoms, at a fixed lattice. The learned potential PET-MAD, which knows no charge, relaxed 76 starts near this site and proposed 32 forms. Rough neutral single points, and then the relaxed states' orbitals, suggested which charges could be stable with the Fermi level between about -0.4 and 4.2 eV on HSE06's scale below. No charge past ±4 was tried, nor past ±2 in a cell that differs from the clean one only by an O atom or an added H. r²SCAN relaxed the likeliest forms, and some that were built by rule, with the charge +2, +1, 0, −1 or −2. In each charge that it held, it also relaxed any new form among the lowest two that another learned potential found from those forms and 32 or more distortions. That search had two rounds, whose starts and forms are counted together, repeats included. The second had more and other distortions, and handed up to twice as many forms to r²SCAN. HSE06 relaxed the lowest of them and further starts, with the charge +2, +1, 0, −1 or −2. Each charge's lowest state was then solved again, in every functional, with a free spin and a search for lower electronic states. A charge counts only if it stays at the defect. Its periodic images are removed by this study's own solution of Komsa and Pasquarello's model, with a Gaussian charge and a fitted dipole between layers of calculated permittivity, lined up at the far atoms. As a check, HSE06 relaxed each state again in a cell of twice the area, without that search. A layer's band edges are calculated apart, in the same functional on a k-mesh, and lined up by the potential at its inner atoms. They are the bulk material's, and lack a thin layer's confinement, though a monolayer's are those of the lone sheet. A crystal's have r²SCAN's shift from spin–orbit coupling, which nothing else has, and a glass's lie in the tails of its bands. No energy has vibrations or temperature.", "known_errors": "Against 10 measured levels of dangling bonds at Si and SiC under SiO₂, HSE06 was 0.58 eV off on average (28% of the gap). That failed our check, as it did no better between like cases than predicting no change. On Si its +1/0 levels were on average 0.31 eV too low (28%), and its 0/−1 levels 0.13 eV too high (12%). On SiC those of a C adatom over a second-layer C, which may not be the measured centre, were 2.01 eV too high (62%). Against 46 measured levels of main-group defects in bulk crystals, placed in the middle of such stacks' channels, HSE06 gave a value for 43, and was 0.13 eV off on average (7% of the gap). That missed our marks, but beat predicting no change between like cases. Against 24 measured levels of transition metals placed likewise, HSE06 was 0.18 eV off on average (13% of the gap). That passed our check. Against 9 measured levels in insulators, which are less surely assigned, HSE06 gave a value for 7, and was 0.54 eV off on average (8% of the insulator's calculated gap), mostly too low. That missed our marks, but beat predicting no change between like cases. Against 36 measured valence offsets at insulators, HSE06 was 0.73 eV off on average (36% of their size), mostly too low. That missed our marks, but beat predicting no change between like cases. HSE06's isotropic hyperfine couplings were a median of 22% from 9 measured ones. That missed our marks, but beat predicting no change between like cases. This stack's HSE06 barrier for holes from amorphous InGaZnO₄ into amorphous SiO₂, as a mean over its interfaces, is 0.81 eV (51%) under one laboratory's measurement. A 4×4 k-mesh moved r²SCAN's formation energies of seven defects by up to 0.03 eV (about 1%) in a stack on Si that is 12 Å wide, and a Si vacancy's by 0.18 eV (about 5%) in one of 11 Å. The search for forms had one round unless the method says two, and it can miss a lower one, above all in a glass. After one round, a harder search put some charge over 0.1 eV lower in r²SCAN in 18 of 70 random defects, by 0.55 eV on average (19% of those formation energies) and up to 1.3. After two, a third round did so in 8 of 50 others, by 0.47 eV on average (23% of those formation energies) and up to 1.0. A state with fewer than two unpaired electrons had our DFT code's light search for lower electronic states, and its standard one lowered none of 180 such states. In 139 defects, VASP's r²SCAN levels on the same structures differed by 0.02 eV on average (0.8% of the first layer's HSE06 gap).", "notes": ["In charge 0 and −2 the atoms ended in different forms in HSE06 and r²SCAN, so part of their difference is one of structure.", "In HSE06's charge +2 the stack has rebonded well beyond the defect, and an atom over 5 Å away has moved by over 1 Å. Its energy and levels include that rearrangement.", "In HSE06's charge 0 the added atom has pushed one of the stack's own over 2 Å away. The place given is the added atom's, and the trap may lie several Å from it.", "A cell of twice the area moves HSE06's energy of charge +2 by +0.25 eV and −2 by +0.24 eV, so the values aren't converged to better than that.", "A level within about 1 eV of an edge of amorphous InGaZnO₄ may be that of a carrier which the glass traps by itself, beside the defect."], "conventions": "Edges, levels and orbitals count from each functional's own valence edge of amorphous InGaZnO₄, where that layer comes nearest to the defect. A formation energy has the Fermi level there, and exchanges atoms with O₂ molecules. Atoms keep their numbers in the clean stack. The near atoms' places count from the defect's centre, with z across the layers. Each is at its periodic image nearest that, so a bond may cross the cell's edge. An IAO charge is an atom's charge in our DFT code's intrinsic atomic orbitals. A distortion includes any shift of whole layers against each other, which so small a cell can exaggerate.", "band_edges_eV": {"HSE06": {"amorphous InGaZnO₄": {"valence": 0.0, "conduction": 2.62}, "amorphous SiO₂": {"valence": -0.38, "conduction": 7.1}}, "HISS": {"amorphous InGaZnO₄": {"valence": 0.0, "conduction": 3.55}, "amorphous SiO₂": {"valence": -0.5, "conduction": 8.04}}, "TASK": {"amorphous InGaZnO₄": {"valence": 0.0, "conduction": 2.47}, "amorphous SiO₂": {"valence": -0.57, "conduction": 7.93}}, "r²SCAN": {"amorphous InGaZnO₄": {"valence": 0.0, "conduction": 1.51}, "amorphous SiO₂": {"valence": -0.39, "conduction": 5.98}}}, "lowest held charges as the Fermi level rises through the gap of amorphous InGaZnO₄": {"HSE06": ["+2", "+1", "0", "−2"], "HISS": ["+2", "+1", "0", "−2"], "TASK": ["+2", "+1", "0", "−2"], "r²SCAN": ["+2", "+1", "0", "−2"]}, "charge_transition_levels": [{"charges": "+2/+1", "eV": {"HSE06": 1.11, "HISS": 1.48, "TASK": 0.29, "r²SCAN": 0.31}, "against amorphous InGaZnO₄": {"in the gap": ["HSE06", "HISS", "TASK", "r²SCAN"]}, "in_HSE06": {"both_charges_can_be_the_lowest": true, "mass_weighted_distortion_angstrom_root_u": 20.0, "note": "The two charges differ in their bonds, so the distortion and any relaxation energy include that rebonding, which may have a barrier.", "from the edges of amorphous InGaZnO₄, eV": {"over_valence": 1.11, "under_conduction": 1.51}, "from the edges of amorphous SiO₂, eV": {"over_valence": 1.49, "under_conduction": 5.98}, "at the fixed atoms of charge +2": {"vertical_level_eV": 3.15, "relaxation_energy_eV": 2.04}, "eV in a cell of twice the area": 0.92}}, {"charges": "+1/0", "eV": {"HSE06": 1.26, "HISS": 1.58, "TASK": 0.47, "r²SCAN": 0.37}, "against amorphous InGaZnO₄": {"in the gap": ["HSE06", "HISS", "TASK", "r²SCAN"]}, "in_HSE06": {"both_charges_can_be_the_lowest": true, "mass_weighted_distortion_angstrom_root_u": 21.0, "note": "The two charges differ in their bonds, so the distortion and any relaxation energy include that rebonding, which may have a barrier.", "from the edges of amorphous InGaZnO₄, eV": {"over_valence": 1.26, "under_conduction": 1.36}, "from the edges of amorphous SiO₂, eV": {"over_valence": 1.64, "under_conduction": 5.84}, "at the fixed atoms of charge +1": {"vertical_level_eV": 3.19, "relaxation_energy_eV": 1.92}, "eV in a cell of twice the area": 1.18}}, {"charges": "0/−1", "eV": {"HSE06": 2.38, "HISS": 2.9, "TASK": 1.15, "r²SCAN": 1.25}, "against amorphous InGaZnO₄": {"in the gap": ["HSE06", "HISS", "TASK", "r²SCAN"]}, "in_HSE06": {"both_charges_can_be_the_lowest": false, "mass_weighted_distortion_angstrom_root_u": 20.9, "note": "The two charges differ in their bonds, so the distortion and any relaxation energy include that rebonding, which may have a barrier.", "from the edges of amorphous InGaZnO₄, eV": {"over_valence": 2.38, "under_conduction": 0.24}, "from the edges of amorphous SiO₂, eV": {"over_valence": 2.75, "under_conduction": 4.72}, "eV in a cell of twice the area": 2.49}}, {"charges": "0/−2", "eV": {"HSE06": 1.97, "HISS": 2.41, "TASK": 0.93, "r²SCAN": 1.01}, "against amorphous InGaZnO₄": {"in the gap": ["HSE06", "HISS", "TASK", "r²SCAN"]}, "in_HSE06": {"both_charges_can_be_the_lowest": true, "mass_weighted_distortion_angstrom_root_u": 22.3, "note": "The two charges differ in their bonds, so the distortion and any relaxation energy include that rebonding, which may have a barrier.", "from the edges of amorphous InGaZnO₄, eV": {"over_valence": 1.97, "under_conduction": 0.65}, "from the edges of amorphous SiO₂, eV": {"over_valence": 2.35, "under_conduction": 5.13}, "eV in a cell of twice the area": 2.1}}, {"charges": "−1/−2", "eV": {"HSE06": 1.56, "HISS": 1.93, "TASK": 0.71, "r²SCAN": 0.76}, "against amorphous InGaZnO₄": {"in the gap": ["HSE06", "HISS", "TASK", "r²SCAN"]}, "in_HSE06": {"both_charges_can_be_the_lowest": false, "mass_weighted_distortion_angstrom_root_u": 5.7, "note": "The two charges differ in their bonds, so the distortion and any relaxation energy include that rebonding, which may have a barrier.", "from the edges of amorphous InGaZnO₄, eV": {"over_valence": 1.56, "under_conduction": 1.06}, "from the edges of amorphous SiO₂, eV": {"over_valence": 1.94, "under_conduction": 5.53}, "at the fixed atoms of charge −1": {"vertical_level_eV": 3.51, "relaxation_energy_eV": 1.95}, "at the fixed atoms of charge −2": {"vertical_level_eV": 0.21, "relaxation_energy_eV": 1.35}, "eV in a cell of twice the area": 1.72}}], "U = E(q+1) + E(q−1) − 2E(q), in eV, by q": {"+1": {"HSE06": 0.15, "HISS": 0.1, "TASK": 0.18, "r²SCAN": 0.06}, "0": {"HSE06": 1.12, "HISS": 1.32, "TASK": 0.68, "r²SCAN": 0.87}, "−1": {"HSE06": -0.82, "HISS": -0.97, "TASK": -0.44, "r²SCAN": -0.48}}, "charge_states": [{"charge": "+2", "formation_energy_eV": {"HSE06": -1.09, "HISS": -1.87, "r²SCAN": 0.45}, "in_HSE06": {"net_spin_moment_mu_B": 2, "atoms": [{"atom": "O246", "bonds_angstrom": {"O123": 1.19, "In25": 2.351}, "bond_angles_degrees": [126.9], "iao_charge": 0.02}, {"atom": "O123", "bonds_angstrom": {"O246": 1.19}, "iao_charge": 0.11, "iao_charge_in_the_clean_stack": -0.85}, {"atom": "Ga14", "bonds_angstrom": {"O130": 1.822, "O61": 1.836, "O72": 1.889, "O214": 1.914}, "bond_angles_degrees": [100.0, 104.5, 107.1, 111.1, 112.6, 119.8], "iao_charge": 1.07, "iao_charge_in_the_clean_stack": 1.07}, {"atom": "In25", "bonds_angstrom": {"O188": 2.066, "O83": 2.102, "O202": 2.136, "O184": 2.188, "O203": 2.279, "O246": 2.351}, "iao_charge": 1.23, "iao_charge_in_the_clean_stack": 1.19}, {"atom": "In28", "bonds_angstrom": {"O131": 1.999, "O196": 2.13, "O207": 2.212, "O127": 2.231, "O212": 2.252}, "iao_charge": 1.3, "iao_charge_in_the_clean_stack": 1.3}, {"atom": "O136", "bonds_angstrom": {"Si157": 1.602, "In26": 2.085}, "bond_angles_degrees": [129.0], "iao_charge": -0.89, "iao_charge_in_the_clean_stack": -0.87}, {"atom": "O223", "bonds_angstrom": {"Si147": 1.67, "Zn41": 1.948, "In30": 2.22}, "bond_angles_degrees": [91.4, 106.9, 126.9], "iao_charge": -1.01, "iao_charge_in_the_clean_stack": -1.01}, {"atom": "In30", "bonds_angstrom": {"O107": 2.002, "O127": 2.116, "O202": 2.202, "O223": 2.22, "O190": 2.318}, "iao_charge": 1.35, "iao_charge_in_the_clean_stack": 1.3}], "new_bonds_angstrom": {"Ga14–O214": 1.91, "In25–O246": 2.35, "In26–O234": 2.47, "In28–O127": 2.23, "In28–O212": 2.25, "In30–O190": 2.32, "In30–O223": 2.22, "O123–O246": 1.19}, "broken_bonds_angstrom": {"Ga14–O123": 2.91, "In25–O123": 3.21, "In28–O136": 2.76, "In28–O223": 3.32, "In30–O123": 3.45, "In30–O176": 2.94, "Zn48–O214": 3.12}, "largest_move_of_a_host_atom_angstrom": {"within 5 Å": 1.37, "beyond": 1.36}, "hirshfeld_spins": {"O123": 0.99, "O246": 0.85}, "hyperfine_couplings_MHz": [{"atom": "O123", "isotope": "O-17", "isotropic": -43.3, "principal_values": [-98.1, -89.5, 57.6]}, {"atom": "O246", "isotope": "O-17", "isotropic": -41.7, "principal_values": [-84.1, -83.0, 42.2]}, {"atom": "In25", "isotope": "In-115", "isotropic": -7.3, "principal_values": [-11.8, -11.1, 0.9]}, {"atom": "O61", "isotope": "O-17", "isotropic": -2.9, "principal_values": [-7.3, -0.9, -0.6]}], "localised_orbitals": [{"eV": 2.23, "spin": "down", "filling": 0.0, "share_on_the_near_atoms": 0.96, "largest_shares": {"O123": 0.46, "O246": 0.39}}, {"eV": 2.71, "spin": "down", "filling": 0.0, "share_on_the_near_atoms": 0.98, "largest_shares": {"O123": 0.49, "O246": 0.42}}], "included_correction_for_periodic_images_eV": 0.19, "near_atoms_angstrom": {"O246": [-0.05, 0.4, 0.03], "O123": [-0.86, 1.26, 0.06], "In25": [-0.39, -1.86, -0.54], "O83": [1.66, -1.8, -1.01], "O184": [0.26, -2.28, 1.5], "O243": [2.3, 1.14, 1.03], "Zn53": [2.75, -0.56, 0.06], "O72": [1.01, 0.63, -2.66], "O202": [-2.34, -1.77, 0.33], "O203": [-1.4, -1.04, -2.42], "O107": [-1.68, 0.7, 2.47], "O244": [1.18, -0.33, 2.94], "Si174": [1.76, 1.11, 2.55], "Ga14": [0.26, 2.35, -2.4], "O61": [-1.55, 2.05, -2.34], "O130": [1.08, 3.21, -1.02], "In30": [-3.18, -0.5, 1.92], "O207": [2.93, -1.72, 1.58], "O188": [-0.52, -3.62, -1.61], "Zn49": [-3.17, -0.23, -2.84], "Si157": [-3.12, -3.13, 0.86], "O223": [-5.05, 0.15, 0.91], "O127": [-4.06, -2.42, 2.0], "O196": [4.29, -2.79, -0.51], "Si147": [-4.73, 1.75, 1.26], "O214": [0.81, 3.2, -4.02], "Zn41": [-5.44, 0.05, -1.0], "O190": [-3.67, -0.56, 4.18], "O136": [-4.19, -3.87, -0.08], "In28": [4.8, -2.9, 1.56], "In26": [-5.03, -3.21, -1.87], "O131": [4.65, -2.64, 3.54], "O212": [4.36, -5.09, 1.26]}}, "change of HSE06's formation energy in a cell of twice the area, eV": 0.25, "higher_forms_without_the_electronic_search": {"HSE06": [{"eV_higher": 0.07, "net_spin_moment_mu_B": 2, "new_bonds_angstrom": {"Ga14–O214": 1.91, "In22–O136": 2.47, "In26–O234": 2.48, "In28–O127": 2.23, "In28–O212": 2.25, "In30–O190": 2.31, "In30–O223": 2.22, "O123–O246": 1.19}, "broken_bonds_angstrom": {"Ga14–O123": 3.28, "In28–O136": 2.75, "In28–O223": 3.32, "In30–O123": 3.06, "In30–O176": 2.95, "Zn48–O214": 3.11}}], "r²SCAN": [{"eV_higher": 0.09, "net_spin_moment_mu_B": 2, "new_bonds_angstrom": {"Ga14–O214": 1.92, "In22–O136": 2.44, "In26–O234": 2.46, "In28–O127": 2.23, "In28–O212": 2.26, "In30–O190": 2.32, "In30–O223": 2.24, "O123–O246": 1.21}, "broken_bonds_angstrom": {"Ga14–O123": 3.29, "In28–O136": 2.74, "In28–O223": 3.28, "In30–O123": 3.03, "In30–O176": 2.91, "Zn48–O214": 3.08}}, {"eV_higher": 0.52, "net_spin_moment_mu_B": 0, "new_bonds_angstrom": {"Ga14–O214": 1.91, "In22–O136": 2.46, "In25–O246": 2.18, "In26–O234": 2.46, "In28–O127": 2.22, "In28–O212": 2.27, "In30–O190": 2.37, "In30–O223": 2.24, "Zn54–O108": 2.11, "O123–O246": 1.27}, "broken_bonds_angstrom": {"Ga14–O123": 2.84, "In25–O123": 2.98, "In28–O136": 2.83, "In28–O223": 3.24, "In30–O123": 3.36, "In30–O176": 2.82, "Zn48–O214": 3.15, "Zn54–O61": 3.17}}, {"eV_higher": 0.94, "net_spin_moment_mu_B": 0, "new_bonds_angstrom": {"Ga14–O246": 1.97, "In25–O246": 2.21, "Zn54–O108": 2.21, "O123–O246": 1.38}, "broken_bonds_angstrom": {"Ga14–O123": 2.56, "In25–O123": 3.09, "Zn54–O61": 2.83}}, {"eV_higher": 2.07, "net_spin_moment_mu_B": 0, "new_bonds_angstrom": {"In30–O246": 2.09, "O107–O246": 1.36}, "broken_bonds_angstrom": {"In30–O107": 2.86, "Zn56–O105": 2.6}}]}}, {"charge": "+1", "formation_energy_eV": {"HSE06": 0.02, "HISS": -0.39, "r²SCAN": 0.76}, "in_HSE06": {"net_spin_moment_mu_B": 1, "atoms": [{"atom": "O246", "bonds_angstrom": {"O123": 1.292, "Ga14": 2.016, "In25": 2.255}, "bond_angles_degrees": [104.9, 117.8, 125.3], "iao_charge": -0.22}, {"atom": "O123", "bonds_angstrom": {"O246": 1.292, "In30": 2.298}, "bond_angles_degrees": [123.2], "iao_charge": -0.17, "iao_charge_in_the_clean_stack": -0.85}, {"atom": "Ga14", "bonds_angstrom": {"O61": 1.784, "O130": 1.792, "O72": 1.836, "O246": 2.016}, "bond_angles_degrees": [89.3, 92.4, 103.8, 112.1, 114.3, 130.8], "iao_charge": 1.11, "iao_charge_in_the_clean_stack": 1.07}, {"atom": "In25", "bonds_angstrom": {"O83": 2.06, "O202": 2.063, "O188": 2.104, "O246": 2.255, "O203": 2.269, "O184": 2.272}, "iao_charge": 1.2, "iao_charge_in_the_clean_stack": 1.19}, {"atom": "Zn54", "bonds_angstrom": {"O62": 1.979, "O205": 2.012, "O224": 2.136, "O108": 2.193}, "bond_angles_degrees": [79.3, 102.3, 107.3, 110.2, 114.8, 140.0], "iao_charge": 1.52, "iao_charge_in_the_clean_stack": 1.52}, {"atom": "O61", "bonds_angstrom": {"Ga14": 1.784, "Ga11": 1.826}, "bond_angles_degrees": [134.7], "iao_charge": -0.87, "iao_charge_in_the_clean_stack": -0.92}], "new_bonds_angstrom": {"Ga14–O246": 2.02, "In25–O246": 2.26, "Zn54–O108": 2.19, "O123–O246": 1.29}, "broken_bonds_angstrom": {"Ga14–O123": 2.66, "In25–O123": 3.08, "Zn54–O61": 2.77}, "largest_move_of_a_host_atom_angstrom": {"within 5 Å": 0.94, "beyond": 0.53}, "hirshfeld_spins": {"O123": 0.55, "O246": 0.38}, "hyperfine_couplings_MHz": [{"atom": "O123", "isotope": "O-17", "isotropic": -51.6, "principal_values": [-255.9, 48.3, 52.7]}, {"atom": "O246", "isotope": "O-17", "isotropic": -43.1, "principal_values": [-188.0, 27.4, 31.4]}, {"atom": "In30", "isotope": "In-115", "isotropic": -15.0, "principal_values": [-16.6, -15.6, -12.9]}, {"atom": "O176", "isotope": "O-17", "isotropic": -6.9, "principal_values": [-10.4, -5.1, -5.0]}], "localised_orbitals": [{"eV": 2.42, "spin": "down", "filling": 0.0, "share_on_the_near_atoms": 0.96, "largest_shares": {"O123": 0.53, "O246": 0.36}}], "included_correction_for_periodic_images_eV": 0.05, "near_atoms_angstrom": {"O246": [-0.03, 0.33, -0.33], "O123": [-0.68, 0.85, 0.65], "In25": [-0.32, -1.88, -0.73], "Ga14": [0.02, 1.76, -1.75], "Zn53": [2.59, -0.53, 0.01], "O243": [2.2, 1.16, 1.05], "O184": [0.21, -2.28, 1.45], "O83": [1.7, -1.86, -1.12], "O202": [-2.22, -1.69, 0.05], "In30": [-2.42, -0.2, 1.72], "O72": [0.98, 0.63, -2.83], "O203": [-1.34, -1.11, -2.6], "O244": [1.09, -0.34, 2.93], "O61": [-1.73, 1.65, -2.04], "Si174": [1.76, 1.1, 2.61], "O130": [1.0, 3.06, -0.99], "O188": [-0.39, -3.71, -1.76], "Zn49": [-3.1, -0.22, -2.79], "Ga11": [-3.22, 2.36, -1.26], "O224": [-1.5, 0.52, -4.85], "Zn54": [-2.7, 2.27, -4.56], "O205": [-3.63, 3.27, -3.09], "O62": [-1.77, 3.6, -5.69], "O108": [-4.79, 2.07, -5.19]}}, "change of HSE06's formation energy in a cell of twice the area, eV": 0.05, "higher_forms_without_the_electronic_search": {"r²SCAN": [{"eV_higher": 0.14, "net_spin_moment_mu_B": 1, "new_bonds_angstrom": {"Ga14–O246": 2.0, "Zn54–O108": 2.26, "O123–O246": 1.31}, "broken_bonds_angstrom": {"Ga14–O123": 2.9, "Zn54–O61": 2.59}}, {"eV_higher": 0.31, "net_spin_moment_mu_B": 1, "new_bonds_angstrom": {"Ga14–O246": 1.87, "In25–O246": 2.14, "In30–O184": 2.21, "In30–O246": 2.3, "Zn54–O108": 2.18, "O123–O176": 1.33}, "broken_bonds_angstrom": {"Ga11–O176": 2.38, "Ga14–O123": 3.42, "In25–O123": 3.78, "In25–O184": 2.72, "In30–O176": 3.46, "Zn54–O61": 3.01}}, {"eV_higher": 0.38, "net_spin_moment_mu_B": 1, "new_bonds_angstrom": {"Ga14–O214": 1.99, "In22–O136": 2.47, "In25–O246": 2.19, "In26–O234": 2.47, "In28–O127": 2.24, "In28–O212": 2.28, "In30–O190": 2.41, "In30–O223": 2.26, "Zn56–O123": 2.2, "O123–O246": 1.31}, "broken_bonds_angstrom": {"In25–O123": 3.16, "In28–O136": 2.77, "In28–O223": 3.25, "In30–O123": 4.08, "In30–O176": 2.75, "Zn48–O214": 3.16}}, {"eV_higher": 0.95, "net_spin_moment_mu_B": 1, "new_bonds_angstrom": {"Zn56–O246": 2.0, "Si149–O246": 1.77, "O194–O246": 1.33}, "broken_bonds_angstrom": {"Zn56–O105": 2.97, "Zn56–O194": 2.94, "Si149–O194": 2.58}}, {"eV_higher": 1.16, "net_spin_moment_mu_B": 1, "new_bonds_angstrom": {"In30–O246": 2.13, "O107–O246": 1.34}, "broken_bonds_angstrom": {"In30–O107": 2.86, "Zn56–O105": 2.73}}]}}, {"charge": "0", "formation_energy_eV": {"HSE06": 1.28, "HISS": 1.19, "r²SCAN": 1.14}, "in_HSE06": {"net_spin_moment_mu_B": 0, "atoms": [{"atom": "O246", "bonds_angstrom": {"Ga14": 1.871, "In25": 2.144, "In30": 2.195}, "bond_angles_degrees": [92.9, 110.5, 131.8], "iao_charge": -0.88}, {"atom": "Ga14", "bonds_angstrom": {"O61": 1.826, "O130": 1.834, "O246": 1.871, "O72": 1.897}, "bond_angles_degrees": [101.7, 102.9, 105.5, 107.5, 115.0, 122.2], "iao_charge": 1.07, "iao_charge_in_the_clean_stack": 1.07}, {"atom": "O123", "bonds_angstrom": {"O176": 1.44, "Zn49": 2.05, "In30": 2.2}, "bond_angles_degrees": [113.4, 115.9, 118.2], "iao_charge": -0.56, "iao_charge_in_the_clean_stack": -0.85}, {"atom": "In25", "bonds_angstrom": {"O83": 2.031, "O202": 2.09, "O188": 2.117, "O246": 2.144, "O203": 2.186, "O184": 2.464}, "iao_charge": 1.16, "iao_charge_in_the_clean_stack": 1.19}, {"atom": "In30", "bonds_angstrom": {"O107": 1.985, "O127": 2.043, "O246": 2.195, "O123": 2.2, "O184": 2.421}, "iao_charge": 1.29, "iao_charge_in_the_clean_stack": 1.3}, {"atom": "O176", "bonds_angstrom": {"O123": 1.44, "Si147": 1.715, "Ga11": 2.212}, "bond_angles_degrees": [101.5, 106.6, 128.6], "iao_charge": -0.45, "iao_charge_in_the_clean_stack": -0.86}, {"atom": "Zn49", "bonds_angstrom": {"O203": 1.961, "O123": 2.05, "O226": 2.101, "O61": 2.175, "O202": 2.269}, "iao_charge": 1.54, "iao_charge_in_the_clean_stack": 1.52}, {"atom": "O100", "bonds_angstrom": {"Ga20": 1.828, "Ga2": 1.971, "Ga13": 2.016}, "bond_angles_degrees": [93.3, 111.1, 141.0], "iao_charge": -0.81, "iao_charge_in_the_clean_stack": -0.9}], "new_bonds_angstrom": {"Ga14–O246": 1.87, "In25–O246": 2.14, "In30–O184": 2.42, "In30–O246": 2.19, "Zn49–O61": 2.18, "Zn49–O123": 2.05, "Zn49–O202": 2.27, "Zn54–O108": 2.22, "O123–O176": 1.44}, "broken_bonds_angstrom": {"Ga14–O123": 3.6, "In25–O123": 3.76, "In30–O176": 3.11, "Zn49–O100": 3.46, "Zn49–O178": 2.67, "Zn54–O61": 3.05}, "largest_move_of_a_host_atom_angstrom": {"within 5 Å": 2.66, "beyond": 0.61}, "included_correction_for_periodic_images_eV": -0.01, "near_atoms_angstrom": {"O246": [0.0, 0.0, 0.0], "Ga14": [-0.03, 1.35, -1.3], "In25": [-0.14, -1.93, -0.92], "In30": [-1.41, -0.53, 1.59], "Zn53": [2.33, -0.49, 0.02], "O184": [0.21, -2.32, 1.49], "O243": [2.28, 1.17, 1.13], "O72": [0.94, 0.54, -2.71], "O61": [-1.77, 1.47, -1.83], "O83": [1.87, -1.97, -1.21], "O202": [-2.13, -2.11, -0.29], "O123": [-3.04, 0.14, 0.28], "O244": [1.06, -0.37, 2.91], "O130": [0.98, 2.83, -0.9], "O203": [-1.25, -1.16, -2.63], "Zn49": [-2.8, -0.44, -1.67], "Si174": [1.79, 1.07, 2.65], "O107": [-1.62, 0.93, 2.92], "O176": [-3.55, 1.47, 0.53], "O127": [-2.62, -2.04, 2.24], "O188": [-0.25, -3.79, -1.94], "Ga11": [-3.25, 2.44, -1.43], "O226": [-4.67, -1.27, -2.16], "Si147": [-5.01, 1.26, 1.41], "Ga13": [-2.45, -0.8, -5.85], "O100": [-4.16, -0.42, -4.86], "Ga20": [-5.47, -1.27, -3.9], "Ga2": [-4.93, 0.6, -6.35]}}, "change of HSE06's formation energy in a cell of twice the area, eV": -0.02, "higher_forms_without_the_electronic_search": {"HSE06": [{"eV_higher": 0.03, "net_spin_moment_mu_B": 0, "new_bonds_angstrom": {"Ga14–O246": 1.89, "In25–O246": 2.17, "Zn49–O61": 2.25, "Zn53–O246": 2.24, "Zn54–O108": 2.2, "O123–O246": 1.44}, "broken_bonds_angstrom": {"Ga14–O123": 2.44, "In25–O123": 3.14, "Zn54–O61": 2.81}}], "r²SCAN": [{"eV_higher": 0.12, "net_spin_moment_mu_B": 0, "new_bonds_angstrom": {"Ga11–O246": 1.89, "O176–O246": 1.47}, "broken_bonds_angstrom": {"Ga11–O176": 2.76}}, {"eV_higher": 0.16, "net_spin_moment_mu_B": 0, "new_bonds_angstrom": {"Ga14–O246": 1.88, "Zn56–O246": 2.14, "O123–O246": 1.47}, "broken_bonds_angstrom": {"Ga14–O123": 2.81, "Zn56–O130": 2.37}}, {"eV_higher": 0.38, "net_spin_moment_mu_B": 0, "new_bonds_angstrom": {"Ga1–O246": 1.94, "Ga11–O246": 1.93, "O65–O246": 1.49}, "broken_bonds_angstrom": {"Ga1–O65": 2.49, "Ga11–O65": 2.81, "In22–O220": 3.31}}, {"eV_higher": 0.55, "net_spin_moment_mu_B": 0, "new_bonds_angstrom": {"Zn56–O246": 1.98, "O194–O246": 1.5}, "broken_bonds_angstrom": {"Zn56–O194": 2.54}}, {"eV_higher": 0.6, "net_spin_moment_mu_B": 0, "new_bonds_angstrom": {"Zn56–O246": 1.9, "Si149–O246": 1.68, "O194–O246": 1.46}, "broken_bonds_angstrom": {"Zn56–O105": 3.15, "Zn56–O194": 2.9, "Si149–O194": 2.45}}, {"eV_higher": 1.13, "net_spin_moment_mu_B": 2, "new_bonds_angstrom": {"Ga11–O246": 2.11, "Ga14–O246": 1.99, "Zn49–O61": 2.16, "Zn52–O188": 2.25, "Zn56–O246": 2.16}}]}}, {"charge": "−1", "formation_energy_eV": {"HSE06": 3.66, "HISS": 4.09, "r²SCAN": 2.38}, "in_HSE06": {"net_spin_moment_mu_B": 1, "atoms": [{"atom": "O246", "bonds_angstrom": {"Ga11": 1.827, "Ga1": 1.966, "In22": 2.232}, "bond_angles_degrees": [92.3, 115.2, 150.3], "iao_charge": -0.62}, {"atom": "O65", "bonds_angstrom": {"Ga1": 2.09, "In32": 2.254, "In22": 2.258}, "bond_angles_degrees": [88.4, 121.1, 127.7], "iao_charge": -0.64, "iao_charge_in_the_clean_stack": -0.79}, {"atom": "Ga11", "bonds_angstrom": {"O246": 1.827, "O61": 1.845, "O178": 1.869, "O205": 2.011, "O176": 2.15}, "iao_charge": 1.04, "iao_charge_in_the_clean_stack": 1.05}, {"atom": "In22", "bonds_angstrom": {"O212": 2.079, "O66": 2.16, "O241": 2.187, "O246": 2.232, "O65": 2.258, "O209": 2.295}, "iao_charge": 1.29, "iao_charge_in_the_clean_stack": 1.28}, {"atom": "O220", "bonds_angstrom": {"Zn50": 1.954, "In26": 2.039, "In32": 2.188}, "bond_angles_degrees": [93.4, 120.2, 137.6], "iao_charge": -0.97, "iao_charge_in_the_clean_stack": -0.93}], "new_bonds_angstrom": {"Ga1–O246": 1.97, "Ga11–O246": 1.83, "In22–O246": 2.23, "In32–O65": 2.25}, "broken_bonds_angstrom": {"Ga11–O65": 3.41, "In22–O220": 3.51}, "largest_move_of_a_host_atom_angstrom": {"within 5 Å": 1.45, "beyond": 0.37}, "hirshfeld_spins": {"O65": 0.48, "O246": 0.44}, "hyperfine_couplings_MHz": [{"atom": "O246", "isotope": "O-17", "isotropic": -66.3, "principal_values": [-226.5, 13.4, 14.4]}, {"atom": "O65", "isotope": "O-17", "isotropic": -58.1, "principal_values": [-225.2, 24.8, 26.2]}, {"atom": "In26", "isotope": "In-115", "isotropic": -111.3, "principal_values": [-115.7, -113.6, -104.6]}, {"atom": "O176", "isotope": "O-17", "isotropic": -15.4, "principal_values": [-27.8, -9.3, -9.1]}], "localised_orbitals": [{"eV": 3.08, "spin": "down", "filling": 0.0, "share_on_the_near_atoms": 0.87, "largest_shares": {"O65": 0.41, "O246": 0.39}}], "included_correction_for_periodic_images_eV": -0.01, "near_atoms_angstrom": {"O123": [-0.39, 0.27, -0.05], "In25": [-0.23, -1.7, -0.82], "Ga14": [-0.06, 1.47, -1.41], "In30": [-1.97, -0.12, 1.31], "Zn53": [2.61, -0.54, 0.08], "O184": [0.26, -2.27, 1.4], "O243": [2.23, 1.12, 1.08], "O83": [1.82, -1.87, -1.12], "O72": [0.95, 0.5, -2.68], "O202": [-2.2, -1.91, -0.21], "O244": [1.09, -0.36, 2.96], "O130": [1.0, 2.89, -0.95], "O203": [-1.38, -1.05, -2.69], "O61": [-1.69, 1.73, -2.24], "Si174": [1.76, 1.08, 2.62], "O176": [-3.53, 1.06, 0.43], "Ga11": [-3.25, 2.2, -1.37], "Zn49": [-3.2, -0.41, -2.8], "O246": [-3.24, 3.53, -0.12], "O178": [-4.55, 1.09, -2.11], "Ga1": [-2.31, 4.96, 0.85], "O66": [5.15, 2.36, 0.87], "O205": [-3.68, 3.28, -3.01], "O209": [4.48, 3.69, -1.4], "In26": [-4.82, -3.42, -1.49], "O241": [-3.89, 4.86, 2.02], "O65": [-3.61, -5.48, -0.69], "In22": [-5.25, 4.38, 0.38], "In32": [-3.3, 5.31, -2.91], "O212": [4.38, -5.33, 1.24], "Zn50": [3.85, 5.28, -2.61], "O220": [-5.36, -4.96, -2.72]}}, "change of HSE06's formation energy in a cell of twice the area, eV": 0.09, "higher_forms_without_the_electronic_search": {"HSE06": [{"eV_higher": 0.17, "net_spin_moment_mu_B": 1, "new_bonds_angstrom": {"Ga11–O246": 2.01, "Ga14–O246": 1.99, "In37–O130": 2.33, "In40–O224": 2.35, "Zn49–O61": 2.11, "Zn54–O108": 2.29, "Zn56–O246": 2.24}, "broken_bonds_angstrom": {"Zn54–O224": 2.7}}], "r²SCAN": [{"eV_higher": 0.07, "net_spin_moment_mu_B": 1, "new_bonds_angstrom": {"Ga11–O246": 2.01, "Ga14–O246": 1.97, "In40–O224": 2.36, "Zn49–O61": 2.11, "Zn54–O108": 2.29, "Zn56–O246": 2.18}, "broken_bonds_angstrom": {"Zn54–O224": 2.66}}]}}, {"charge": "−2", "formation_energy_eV": {"HSE06": 5.23, "HISS": 6.01, "r²SCAN": 3.15}, "in_HSE06": {"net_spin_moment_mu_B": 0, "atoms": [{"atom": "O246", "bonds_angstrom": {"Ga11": 1.781, "Ga1": 1.905, "In22": 2.182}, "bond_angles_degrees": [88.4, 113.1, 146.7], "iao_charge": -0.8}, {"atom": "Ga1", "bonds_angstrom": {"O246": 1.905, "O245": 1.927, "O67": 1.935, "O65": 1.984, "O241": 1.993}, "iao_charge": 1.1, "iao_charge_in_the_clean_stack": 1.12}, {"atom": "O194", "bonds_angstrom": {"Si149": 1.605, "Zn56": 1.88}, "bond_angles_degrees": [111.6], "iao_charge": -1.06, "iao_charge_in_the_clean_stack": -0.96}, {"atom": "Ga11", "bonds_angstrom": {"O246": 1.781, "O61": 1.859, "O178": 1.889, "O205": 2.041, "O176": 2.227}, "iao_charge": 1.03, "iao_charge_in_the_clean_stack": 1.05}, {"atom": "O65", "bonds_angstrom": {"Ga1": 1.984, "In26": 2.136, "In32": 2.187, "In22": 2.307}, "bond_angles_degrees": [83.0, 89.3, 109.1, 117.3, 117.8, 141.8], "iao_charge": -0.81, "iao_charge_in_the_clean_stack": -0.79}, {"atom": "In22", "bonds_angstrom": {"O212": 2.097, "O66": 2.174, "O246": 2.182, "O241": 2.191, "O209": 2.287, "O65": 2.307}, "iao_charge": 1.28, "iao_charge_in_the_clean_stack": 1.28}, {"atom": "O220", "bonds_angstrom": {"Zn50": 1.95, "In26": 2.108, "In32": 2.215, "In31": 2.314}, "bond_angles_degrees": [85.1, 89.3, 100.3, 117.1, 134.0, 137.7], "iao_charge": -0.98, "iao_charge_in_the_clean_stack": -0.93}, {"atom": "Zn56", "bonds_angstrom": {"O194": 1.88, "O63": 1.964, "O130": 1.994, "O67": 2.002}, "bond_angles_degrees": [83.5, 85.4, 96.1, 115.0, 129.0, 142.3], "iao_charge": 1.53, "iao_charge_in_the_clean_stack": 1.55}], "new_bonds_angstrom": {"Ga1–O246": 1.91, "Ga11–O246": 1.78, "In22–O246": 2.18, "In26–O65": 2.14, "In31–O220": 2.31, "In32–O65": 2.19}, "broken_bonds_angstrom": {"Ga1–O194": 2.55, "Ga11–O65": 3.61, "In22–O220": 3.62, "Zn56–O105": 2.82}, "largest_move_of_a_host_atom_angstrom": {"within 5 Å": 1.75, "beyond": 0.49}, "localised_orbitals": [{"eV": 0.68, "spin": "both", "filling": 1.0, "share_on_the_near_atoms": 0.69, "largest_shares": {"O246": 0.34, "O65": 0.18, "O176": 0.08, "O127": 0.07}}], "included_correction_for_periodic_images_eV": 0.08, "near_atoms_angstrom": {"O123": [-0.38, 0.28, -0.06], "In25": [-0.25, -1.71, -0.8], "Ga14": [-0.06, 1.47, -1.42], "In30": [-1.94, -0.04, 1.35], "Zn53": [2.6, -0.53, 0.1], "O243": [2.2, 1.11, 1.11], "O184": [0.26, -2.32, 1.41], "O83": [1.8, -1.88, -1.09], "O72": [0.95, 0.5, -2.69], "O202": [-2.23, -1.85, -0.22], "O203": [-1.37, -1.04, -2.7], "O130": [1.0, 2.88, -0.98], "O244": [1.11, -0.41, 2.99], "O61": [-1.7, 1.73, -2.25], "Si174": [1.81, 1.02, 2.68], "Zn56": [0.4, 3.62, 0.77], "O176": [-3.58, 0.96, 0.46], "Si149": [-0.8, 2.47, 3.13], "Ga11": [-3.24, 2.24, -1.33], "O194": [-1.03, 3.58, 1.99], "Zn49": [-3.2, -0.4, -2.74], "O63": [2.31, 3.95, 1.11], "O246": [-3.22, 3.49, -0.06], "O245": [-2.03, -4.12, 1.22], "O178": [-4.53, 1.09, -2.09], "O67": [-0.6, 5.18, 0.01], "Ga1": [-2.46, 5.12, 0.56], "O66": [5.14, 2.35, 0.88], "O205": [-3.69, 3.31, -3.01], "O209": [4.47, 3.68, -1.42], "In26": [-4.83, -3.47, -1.38], "O65": [-3.76, -5.23, -0.79], "O241": [-3.87, 4.95, 1.95], "In22": [-5.19, 4.34, 0.31], "In32": [-3.34, 5.35, -2.89], "Zn50": [3.83, 5.28, -2.59], "O212": [4.36, -5.42, 1.21], "O220": [-5.42, -4.88, -2.83], "In31": [5.06, -4.9, -5.08]}}, "change of HSE06's formation energy in a cell of twice the area, eV": 0.24, "higher_forms_without_the_electronic_search": {"HSE06": [{"eV_higher": 0.09, "net_spin_moment_mu_B": 0, "new_bonds_angstrom": {"Ga11–O246": 1.93, "Ga14–O246": 1.91, "In26–O202": 2.38, "In30–O246": 2.39, "In40–O224": 2.32, "Zn49–O61": 2.07, "Zn56–O246": 2.11}, "broken_bonds_angstrom": {"In30–O202": 3.31, "Zn54–O224": 2.74, "Zn56–O105": 2.77}}], "r²SCAN": [{"eV_higher": 0.03, "net_spin_moment_mu_B": 0, "new_bonds_angstrom": {"Ga1–O246": 1.9, "Ga11–O246": 1.78, "In22–O246": 2.21, "In26–O65": 2.15, "In31–O220": 2.33, "In32–O65": 2.19}, "broken_bonds_angstrom": {"Ga11–O65": 3.6, "Ga20–O242": 2.69, "In22–O220": 3.59, "Zn56–O105": 2.63}}]}}], "agreement_of_the_functionals": {"formation_energies_of_one_sign": "3 of 5"}, "run_times": ["r²SCAN relaxation in our DFT code, 23 runs (245 to 246 atoms): 54 to 1,341 s each on 16 vCPUs (AMD EPYC, Intel Xeon, Intel Xeon 6975P-C, Intel Xeon Platinum 8488C).", "search of the defect's forms with the learned potential PET-MAD, 2 runs (246 atoms): 330 to 365 s each on 16 vCPUs (Intel Xeon).", "r²SCAN single point with a search for lower states in our DFT code, 6 runs (245 to 246 atoms): 126 to 711 s each on 16 vCPUs (AMD EPYC, Intel Xeon, Intel Xeon 6975P-C).", "r²SCAN rough single points on the proposed forms in our DFT code, 6 runs (246 atoms): 118 to 255 s each on 16 vCPUs (AMD EPYC, AMD EPYC 9755, Intel Xeon, Intel Xeon 6975P-C).", "relaxations with a learned potential, and not DFT, 10 runs (246 atoms): 9 to 15 s each on one shared H100.", "r²SCAN single point with a search for lower states in our DFT code, 2 runs (246 atoms): 14 to 29 s each on one H100.", "r²SCAN relaxation in our DFT code, 26 runs (245 to 246 atoms): 12 to 32 s each on one H100.", "HSE06 relaxation in our DFT code (245 atoms): 22 s on one H200.", "HSE06 single point with a search for lower states in our DFT code (245 atoms): 39 s on one H200.", "HSE06 relaxation in our DFT code, 17 runs (246 to 491 atoms): 18 to 112 s each on one H100.", "HSE06 single point with a search for lower states in our DFT code, 9 runs (246 atoms): 36 to 90 s each on one H100.", "HISS single point with a search for lower states in our DFT code, 5 runs (246 atoms): 52 to 110 s each on one H100.", "HISS single point with a search for lower states in our DFT code (245 atoms): 61 s on one H200.", "TASK single point with a search for lower states in our DFT code, 5 runs (246 atoms): 12 to 32 s each on one H100.", "TASK single point with a search for lower states in our DFT code (245 atoms): 119 s on 16 vCPUs (AMD EPYC)."]}